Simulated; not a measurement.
{"film": "amorphous Ga₂O₃", "defect": "one added H", "method": "Plane-wave PAW DFT in VASP 6.6.1, with the potentials In_d, Ga_d_GW, Zn, O and H, at 450 eV, in a periodic amorphous cell of about 72 metal atoms, made self-consistent at the one k-point (¼, ¼, ¼). Each run begins with a rough one in PBEsol, which in a charged cell gives a BRMIX warning, as it starts from neutral atoms. Every run is a single point at a structure that r²SCAN relaxed in our DFT code, in a cell that a learned potential had quenched. A defect's structure is a minimum from a search about one site. It needn't be the lowest there, nor its charge the stable one. The cell has one defect for about 100 O, and a uniform background cancels any charge. Its O are matched to the perfect film's by the least movement, which also names any vacant site, and a distance from the defect is from the nearest of that site and its H. The O K edge is the absorption of X-rays by one O's 1s electron, in the dipole approximation, as the mean of three polarisations. The cell is made self-consistent, without spin, with a whole 1s electron or half of one taken from that O and from the cell, in the meta-GGA r²SCAN or LAK. With that density held, the empty levels are found at four special k-points. A line's energy is its level, plus the cost in total energy of the whole hole in the same functional, plus one constant for each method, which puts crystalline ZnO's highest peak at 537.6 eV, the median of seven published spectra, which span 1.1 eV. Lines are Gaussians, 1 eV wide at half height, and there are no vibrations or excitations of a second electron. Everything is for 528 to 548 eV. The edge is where the cross-section first reaches 0.25 Mb, the mean energy is weighted by it, and a peak is a maximum that stands out by 3% of the highest. An initial-state shift is the depth of r²SCAN's 1s level with no hole, less the mean in the perfect cell. For that, the levels of the half of the atoms that lie furthest from the defect are aligned with the perfect cell's. The O is the hydroxyl's, or at a vacancy the one within 4 Å whose level the vacancy changes most, up or down. It's compared with the O at the same site of the perfect film. A film's spectrum would be the mean over all its O. The initial-state shifts aren't corrected for the charged defect's periodic images or background. In, Ga and Zn count as bonded to O within 2.65, 2.35 and 2.5 Å, and to H within 2.45, 2.2 and 2.25, and H to O within 1.3.", "film's_making": "The film is modelled by 8 cubic, periodic and stoichiometric cells of 180 atoms, with no surface and no hydrogen of their own. A learned potential cooled each from a melt, at 10 K/ps from 1,900 to 700 K, at no pressure. r²SCAN relaxed the cells to zero pressure, though a cube keeps a shear stress of about 1 GPa, and aged them: it put a vacancy (neutral, and +2) or a proton at each O, or a hydride beside each metal atom, relaxed, undid that and relaxed again, and kept any form that was over 0.04 eV lower with no O–O or metal–metal bond. A wider search can still find lower ones. A sputtered or ALD film isn't made so, and its structure may differ.", "known_errors": "At three sites in r²SCAN with a whole hole, a 3×3×3 mesh in place of the four k-points changed the cross-section by 1% on average, and moved the edge and peaks by at most 0.1 eV, though a faint peak can come or go. No larger cell was tried, and no second code has repeated a spectrum.", "lab_check": "Six measured peaks of crystalline β-Ga₂O₃, In₂O₃ and Mg(OH)₂ were compared with our nearest ones. On the scale that we had fixed beforehand, from the highest peaks of ZnO and MgO, r²SCAN's with a whole hole were 1.0 eV off on average, or 30% of the peaks' spacing, which misses our bar of 15%. That matched different peaks of MgO, so after seeing the spectra we set the scale here on ZnO alone. On it the miss is 0.5 eV (15%) with a whole hole in either functional, which is no fresh test. Half a hole does as well on the oxides, but gives no separate first peak in the hydroxide. The heights weren't checked, and we found no measured spectrum of a film like these or of a defect.", "series": "O K edges: added H atoms in amorphous Ga₂O₃", "cell": {"name": "cell 3, site 144", "atoms_with_no_defect": "Ga72 O108", "side_Å": 12.74, "film's_density_g/cm³": 5.26}, "charge": "+1", "hydrogen_is": "a hydroxyl", "atoms_within_4_Å_of_the_defect_or_described_below,_by_their_numbers_in_this_cell,_xyz_in_Å": "H 180: 0.00 0.00 0.00; O 168: 0.41 -0.73 -0.55; O 160: -0.55 0.95 1.21; Ga 2: 1.26 -2.01 0.50; Ga 62: -0.51 -0.46 2.34; O 171: -1.45 -1.69 1.35; O 89: 1.27 -1.01 2.08; Ga 68: -2.42 -1.10 -0.06; Ga 25: 0.08 2.56 0.79; Ga 50: -0.12 -1.53 -2.25; O 165: -1.86 -1.85 -1.62; O 133: -1.09 3.01 -0.53; O 126: 1.80 2.71 0.10; O 77: -3.21 0.55 -0.29; O 178: -0.55 0.00 -3.30; O 79: 1.79 -1.41 -2.51; O 88: 3.45 0.45 -0.38; Ga 64: 2.84 0.04 -2.05; O 73: 1.83 1.58 -2.61; Ga 4: -2.82 2.31 -0.44; O 93: 0.38 -3.65 0.41; O 138: 3.02 -2.18 0.15; Ga 18: 3.36 1.86 0.89", "O": "atom 168", "is": "a hydroxyl's O", "neighbours_(and_how_many_O_each_metal_has)": "Ga at 1.87 Å (4 O), Ga at 1.95 Å (5 O); H at 1.002 Å", "from_the_defect_Å": 1.0, "in_the_perfect_film": "Ga at 1.83 Å (4 O), Ga at 1.87 Å (5 O), Ga at 2.19 Å (5 O)", "moved_from_there_Å": 0.41, "initial-state_shift_in_r²SCAN_eV": 0.52, "of_which_the_change_from_the_perfect_film_eV": 1.15, "absorption_in_the_perfect_film": {"cross-section_in_Mb_at_every_0.5_eV_from_528_eV": {"r²SCAN, whole hole": "0.00 0.00 0.00 0.00 0.00 0.01 0.04 0.11 0.24 0.43 0.68 0.86 0.92 1.00 1.04 0.91 0.75 0.66 0.70 0.71 0.65 0.64 0.62 0.61 0.65 0.63 0.50 0.42 0.45 0.50 0.47 0.39 0.36 0.37 0.42 0.45 0.40 0.40 0.46 0.46 0.42", "r²SCAN, half a hole": "0.00 0.00 0.00 0.00 0.00 0.01 0.04 0.09 0.18 0.33 0.54 0.73 0.88 1.04 1.12 1.06 0.91 0.84 0.83 0.77 0.74 0.74 0.74 0.79 0.88 0.81 0.64 0.58 0.61 0.63 0.55 0.47 0.44 0.48 0.54 0.49 0.45 0.51 0.54 0.50 0.46", "LAK, whole hole": "0.00 0.00 0.00 0.00 0.00 0.01 0.04 0.12 0.24 0.44 0.68 0.82 0.89 1.00 1.04 0.90 0.74 0.64 0.66 0.66 0.63 0.61 0.57 0.54 0.58 0.58 0.51 0.43 0.44 0.48 0.46 0.39 0.36 0.38 0.43 0.44 0.40 0.40 0.46 0.46 0.41"}, "peaks_in_eV_(and_Mb)": {"r²SCAN, whole hole": "534.9 (1.04), 537.3 (0.71), 540.1 (0.65), 542.6 (0.50), 545.4 (0.45), 547.3 (0.47)", "r²SCAN, half a hole": "535.0 (1.12), 540.1 (0.88), 542.3 (0.63), 545.0 (0.54), 546.9 (0.55)", "LAK, whole hole": "534.8 (1.05), 540.3 (0.59), 542.6 (0.49), 545.3 (0.45), 547.2 (0.47)"}, "edge_eV": {"r²SCAN, whole hole": 532.04, "r²SCAN, half a hole": 532.26, "LAK, whole hole": 532.03}, "mean_energy_eV": {"r²SCAN, whole hole": 538.86, "r²SCAN, half a hole": 539.22, "LAK, whole hole": 538.87}}, "absorption_with_the_defect": {"cross-section_in_Mb_at_every_0.5_eV_from_528_eV": {"r²SCAN, whole hole": "0.00 0.00 0.00 0.00 0.00 0.00 0.00 0.00 0.00 0.01 0.04 0.11 0.25 0.43 0.64 0.77 0.82 0.86 0.92 1.02 1.01 0.93 1.09 1.31 1.40 1.33 1.07 0.73 0.53 0.45 0.38 0.33 0.33 0.36 0.35 0.33 0.32 0.31 0.35 0.40 0.41", "r²SCAN, half a hole": "0.00 0.00 0.00 0.00 0.00 0.00 0.00 0.00 0.00 0.02 0.05 0.11 0.21 0.35 0.49 0.57 0.61 0.65 0.72 0.85 0.89 0.82 0.87 1.02 1.10 1.25 1.56 1.53 1.24 1.00 0.75 0.56 0.50 0.48 0.45 0.40 0.37 0.39 0.42 0.44 0.49", "LAK, whole hole": "0.00 0.00 0.00 0.00 0.00 0.00 0.00 0.00 0.00 0.01 0.03 0.10 0.22 0.41 0.61 0.75 0.84 0.92 0.97 1.01 0.96 0.90 1.03 1.25 1.36 1.30 1.04 0.71 0.52 0.44 0.38 0.33 0.33 0.36 0.36 0.33 0.32 0.31 0.34 0.38 0.40"}, "peaks_in_eV_(and_Mb)": {"r²SCAN, whole hole": "537.7 (1.04), 540.0 (1.40)", "r²SCAN, half a hole": "537.8 (0.89), 541.2 (1.61)", "LAK, whole hole": "537.5 (1.01), 540.0 (1.37), 544.7 (0.36)"}, "edge_eV": {"r²SCAN, whole hole": 534.01, "r²SCAN, half a hole": 534.14, "LAK, whole hole": 534.08}, "mean_energy_eV": {"r²SCAN, whole hole": 539.83, "r²SCAN, half a hole": 540.6, "LAK, whole hole": 539.84}}, "change_from_the_perfect_film_eV": {"edge": {"r²SCAN, whole hole": 1.97, "r²SCAN, half a hole": 1.88, "LAK, whole hole": 2.05}, "mean energy": {"r²SCAN, whole hole": 0.97, "r²SCAN, half a hole": 1.38, "LAK, whole hole": 0.97}}, "run_times": ["r²SCAN ground state, with core levels and field gradients, in VASP, 2 runs (180 to 181 atoms): 475 to 990 s each on 16 vCPUs (AMD EPYC, Intel Xeon).", "r²SCAN single point with a core hole, and its absorption at that density, in VASP, 2 runs (180 to 181 atoms): 1,725 to 2,315 s each on 16 vCPUs (AMD EPYC, Intel Xeon).", "r²SCAN single point with half a core hole, and its absorption at that density, in VASP, 2 runs (180 to 181 atoms): 1,430 to 1,624 s each on 16 vCPUs (AMD EPYC, Intel Xeon).", "LAK single point with a core hole, and its absorption at that density, in VASP, 2 runs (180 to 181 atoms): 1,486 to 2,012 s each on 16 vCPUs (AMD EPYC).", "LAK ground state, with core levels and field gradients, in VASP, 2 runs (180 to 181 atoms): 544 to 823 s each on 16 vCPUs (Intel Xeon)."]}